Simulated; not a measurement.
{"fragment": "NHN", "formula": "HN2", "face": "Ru(10-11)", "about": "Part of a network of reactions for the thermal atomic layer deposition of Ru on itself. The slab was cut from the crystal at rev-vdW-DF2's lattice (a = 2.711, c = 4.276 Å), and is 6.5 Å thick, with its lowest 50% of atoms held. In rev-vdW-DF2 its surface energy is 10% above that of the lowest face that was tried, (0001). In rev-vdW-DF2's tests of this slab with Cl, CO and an adatom, a finer k-mesh than the energies' moved an energy of adsorption by up to 0.02 eV (1.0%), a wider cell (where the site was the same) by 0.008 eV (0.4%), and more held layers by 0.09 eV (4.8%), where the percentages are of those energies' mean size.", "method": "Plane-wave PAW DFT. rev-vdW-DF2 made the structures and vibrations, from starts that learned potentials proposed, and r²SCAN+rVV10, optB88-vdW and RPBE are single points on those structures. optB88-vdW is close kin to rev-vdW-DF2, so their agreement shows little, and RPBE has no dispersion, so it binds large fragments too weakly. A star marks what is adsorbed. Each fragment is alone in its cell on a clean face, where a film that grows is crowded and rough. Energies are electronic, with no zero-point energy unless they say so. The slab is Ru56, with its lowest 28 atoms held, in a cell of 0.93 nm² by 22.5 Å, with a dipole correction. Its k-mesh is 2×2 shifted for structures and 3×3 for energies, which are extrapolated from a Gaussian smearing of 0.2 eV. Each energy had a search for lower electronic states. rev-vdW-DF2's also tested for a magnet, and the other methods have spin only where it found one. Free molecules and solids were relaxed in rev-vdW-DF2 too, in cells and meshes of their own, and each method has one cutoff for them and the slab. Atoms count as bonded within 1.22 times the sum of their covalent radii plus 0.1 Å, and hollows of different stacking aren't told apart. Wavenumbers are with the slab held still, so by the reduced mass the stretch of a bond to one of its atoms is too low, by up to about half where that atom is much the lighter.", "search": "The learned potential PET-MAD relaxed 40 starts, which were made by docking it at random sites. It then tried 16 changes to the lowest. Another learned potential relaxed 96 more starts. DFT relaxed 2 of the proposed structures.", "known_errors": ["Against 9 binding energies of H, O and small molecules on Ru, Rh and Ir, derived from measurements, the mean absolute error was 0.33 eV (29% of the mean size) in rev-vdW-DF2, 0.49 (43%) in r²SCAN+rVV10, 0.33 (29%) in optB88-vdW and 0.29 (25%) in RPBE. In rev-vdW-DF2, all of them were too strong. RPBE's error is mostly that of NH₃ and two alkanes, which it binds too weakly or not at all. In rev-vdW-DF2, 7 differences between them of over 0.2 eV (0.61 on average) were 25% off, and 100% had the right sign. So rev-vdW-DF2 missed our pass mark (0.2 eV and 25%, with differences under 50% off and 85% right in sign). Trends between faces are barely tested. No measured case had a halogen, a precursor or a large ligand, or was on Mo or a compound.", "A random 75 early fragments were searched again, about three times as hard and from another seed. In rev-vdW-DF2 that found a state over 0.1 eV lower (3% of a mean formation energy) in 6 of them, by at most 0.8 eV. The larger ones among them had had about 50 to 65 starts on PET-MAD, where later ones have 112."], "first_starts_that_became_something_else_on_PET-MAD": {"N2* + H*": 3}, "formation_energy_eV": {"reaction": "2 NH3(g) → NHN* + 2.5 H2(g)", "rev-vdW-DF2": 0.37, "r²SCAN+rVV10": 0.49, "optB88-vdW": 0.38, "RPBE": 1.29, "range": "0.92 eV, 145% of their mean size (0.12 eV without RPBE)", "signs": "agree"}, "in_rev-vdW-DF2": {"bonded": "N to 2 Ru (×2)", "bonds_to_the_slab_Å": {"N1–Ru(s)": [1.97, 1.97], "N2–Ru(s)": [2.09, 2.1]}, "own_bonds_Å": {"N1–N2": 1.39, "N2–H3": 1.03}, "bader_charge_e": -0.83, "bader_charges_e": {"N1": -0.56, "N2": -0.67, "H3": 0.4}, "work_function_eV": {"clean": 5.2, "with_it": 4.91}, "d_band_centre_of_the_bonded_atoms_when_clean_eV": -1.38, "largest_move_of_a_slab_atom_Å": 0.11, "wavenumbers_cm-1": "283 366 449 491 498 615 903 1202 3345", "poses_and_their_eV_above_it_on_the_structures_mesh": [["N to 2 Ru (×2)", 0.0], ["N to 2 Ru (×2)", 0.03]], "structure_Å": "N1 0.00 0.00 1.27; N2 1.39 0.00 1.26; H3 1.78 0.00 2.21; Ru(s) -0.66 1.43 0.08; Ru(s) -0.66 -1.43 0.08; Ru(s) 2.01 1.34 -0.22; Ru(s) 2.01 -1.35 -0.22"}, "run_times": ["a search for a fragment's poses with the learned potential PET-MAD (59 atoms): 104 s on 16 vCPUs (AMD EPYC).", "relaxations with a learned potential, and not DFT (59 atoms): 10 s on one shared H100.", "rev-vdW-DF2 relaxation of a slab, 3 runs (56 to 59 atoms): 27 to 69 s each on 16 vCPUs (AMD EPYC, Intel Xeon).", "rev-vdW-DF2 single point on a slab, with a search for lower electronic states, 3 runs (56 to 59 atoms): 19 to 610 s each on 16 vCPUs (AMD EPYC, Intel Xeon).", "r²SCAN+rVV10 single point on a slab, with a search for lower electronic states, 2 runs (56 to 59 atoms): 134 to 177 s each on 16 vCPUs (AMD EPYC).", "optB88-vdW single point on a slab, with a search for lower electronic states, 2 runs (56 to 59 atoms): 45 to 61 s each on 16 vCPUs (AMD EPYC, Intel Xeon).", "RPBE single point on a slab, with a search for lower electronic states, 2 runs (56 to 59 atoms): 65 to 92 s each on 16 vCPUs (Intel Xeon).", "rev-vdW-DF2 force constants of an adsorbate by finite differences in the DFT code (59 atoms): 412 s on 16 vCPUs (Intel Xeon)."]}